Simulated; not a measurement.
{"formula": "NaCeCu2Cl8", "space_group": "P-1", "property": "Bader charges", "method": {"name": "r²SCAN+U (U = 1 eV on Ce), with Bader's analysis of the density", "program": "our DFT code", "known_error": "In our tests on over 100 crystals, our DFT code's and VASP's mean charges of an element differed by 0.01 e in the median, and by about 0.3 e at most, in perchlorates, where our DFT code's match a calculation with all the electrons."}, "notes": ["Sites are numbered by element in the order of the structure's list, and are given only where an element's atoms differ by 0.05 e or more.", "A Bader charge is not an oxidation state: in a salt it's usually smaller, and in an alloy it also counts how the atoms share the space.", "Our own script averages the atoms' charges, and gives any maximum of the density on a bond between two like atoms of a non-metal or metalloid to those atoms.", "The remaining notes are on the crystal's structure and ground state.", "r²SCAN binds monovalent Cu in halides too weakly against divalent Cu and the metal, by 0.3 to 0.5 eV for each Cu atom in our tests against measurement. So it makes the real CuCl, CuBr and CuI unstable, and halides with less Cu too stable.", "r²SCAN+U can choose the wrong magnetic order, or give one to a crystal that really has none."], "caution": "The crystal's structure or ground state is in some doubt; see the notes after the results.", "structure": {"cell": {"a": 6.315, "b": 6.618, "c": 8.276, "alpha": 108.11, "beta": 89.71, "gamma": 103.4}, "sites": [["Na", "1a", 0, 0, 0], ["Ce", "1b", 0, 0, 0.5], ["Cu", "2i", 0.4513, 0.6406, 0.1681], ["Cl", "2i", 0.1035, 0.7759, 0.6802], ["Cl", "2i", 0.1187, 0.7523, 0.2027], ["Cl", "2i", 0.401, 0.2594, 0.5618], ["Cl", "2i", 0.4287, 0.275, 0.0634]], "relaxed_in": "r²SCAN+U (U = 1 eV on Ce)", "starting_structure": "a calculated one from the Alexandria database"}, "values": {"mean_charges_e": {"Na": 0.89, "Ce": 2.23, "Cu": 0.88, "Cl": -0.61}, "charges_of_unlike_sites_e": {"Cl1": -0.62, "Cl2": -0.66, "Cl3": -0.59, "Cl4": -0.58}, "mean_basin_volumes_Å3": {"Na": 9.6, "Ce": 17.9, "Cu": 13.9, "Cl": 32.9}}, "ground_state": {"method": "r²SCAN+U", "program": "our DFT code", "energy_above_hull_meV_per_atom": 95, "magnetic_order": "ferromagnetic", "kind_of_order_is_decided_in_this_method": false}, "notes_on_the_results": {"notes": ["The remaining notes are on the crystal's structure and ground state.", "The magnetic order is undecided, since the lowest states are too close to rank with confidence.", "The gap depends on the order: in r²SCAN+U and on the same k-points, another state, with opposed spins and no net moment, has a gap that is 0.05 eV wider.", "The crystal has moments on Cu, which has no U, and in our tests on such compounds the gap in r²SCAN+U was typically a third of HSE06's."]}, "run_times": {"this_property": ["Our DFT code, r²SCAN+U single point with Bader charges (12 atoms, 144 k-points, spin-polarised): 1.7 min on 16 vCPUs (Intel Xeon)."]}}